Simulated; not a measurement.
{"formula": "YbMg2RuH8", "space_group": "P-3m1", "property": "band gap", "method": {"name": "HSE06, without phonons or spin–orbit coupling, but for the values that name the coupling", "program": "dft", "known_error": "In our tests on two compounds of divalent ytterbium, HSE06's gap without spin–orbit coupling was 0.3 and 0.85 eV narrower than the measured one."}, "notes": ["In our tests on eight semiconductors of Ru or Ir, HSE06's gaps were 0.3 eV wider than measured on average, and r²SCAN's were the nearer in six.", "The change that spin–orbit coupling makes to the gap is from HSE06 made self-consistent with it.", "HSE06 puts ytterbium's filled 4f levels too high, so a gap that starts from them is too narrow, and far too narrow with the coupling.", "The remaining notes are on the crystal's structure and ground state.", "r²SCAN binds trivalent Yb too weakly, by about 0.6 eV for each Yb atom beyond its usual error, and divalent YbCl₂ by 0.4, in our tests against measurement.", "r²SCAN puts ytterbium's filled 4f states too high, so the real gap may be much wider than r²SCAN's."], "structure": {"cell": {"a": 4.554, "c": 6.235}, "sites": [["Yb", "1a", 0, 0, 0], ["Mg", "2d", "1/3", "2/3", 0.3617], ["Ru", "1b", 0, 0, 0.5], ["H", "2d", "1/3", "2/3", 0.0576], ["H", "6i", 0.168, 0.832, 0.6655]], "relaxed_in": "r²SCAN", "starting_structure": "a calculated one from the Alexandria database"}, "values": {"band_gap_eV": 1.94, "gap_type": "indirect", "valence_top_at": "A", "conduction_bottom_at": "M", "least_direct_gap_eV": 2.19, "least_direct_gap_at": "M", "band_gap_with_spin_orbit_eV": 1.45, "least_direct_gap_with_spin_orbit_eV": 1.58}, "ground_state": {"method": "r²SCAN", "program": "dft", "energy_above_hull_meV_per_atom": 25, "band_gap_eV": 0.08, "band_gap_with_spin_orbit_eV": 0.0, "magnetic_order": "none"}, "notes_on_the_results": {"notes": ["The remaining notes are on the crystal's structure and ground state.", "Spin–orbit coupling takes the ground state's density of states at the Fermi level from 0.00 to 1.75 per eV per atom."]}, "run_times": {"this_property": ["HSE06 single point with band energies (12 atoms, 144 k-points, bands at 1 k-point): 39 s on 16 vCPUs (Intel Xeon).", "HSE06+SOC single point (12 atoms, 144 k-points): 1.8 min on 16 vCPUs (Intel Xeon).", "Together these used 40 vCPU-minutes."]}}